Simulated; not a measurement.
{"formula": "AgHg2InS4", "space_group": "I-42m", "property": "quasiparticle band gap", "method": {"name": "G₀W₀ from HSE06 with the DFT code's correction for the incomplete basis, without phonons or spin–orbit coupling, but for the values that name the coupling", "program": "The DFT code, with the basis correction from", "known_error": "In our tests on 27 compounds of Ag, G₀W₀ from HSE06 with the basis correction and the self-energy's diagonal alone missed 14 measured band gaps by 0.3 eV on average (by 11% in the median) and by 0.8 at worst, and was too wide in 13 and too narrow in 1. It lay from 0.01 eV above to 1.25 eV above the 13 measured optical gaps, which excitons can lower, and differed from them by 20% in the median. Spin–orbit coupling was included in 1 of those tests."}, "notes": ["For the gap with spin–orbit coupling, each band edge is moved as the coupling moves it in r²SCAN."], "structure": {"cell": {"a": 5.88, "c": 11.528}, "sites": [["Ag", "2a", 0, 0, 0], ["Hg", "4d", 0, 0.5, 0.25], ["In", "2b", 0, 0, 0.5], ["S", "8i", 0.2457, 0.2457, 0.379]], "relaxed_in": "r²SCAN+rVV10", "starting_structure": "a calculated one from the Alexandria database"}, "values": {"band_gap_eV": 1.24, "gap_type": "direct", "valence_top_at": "Γ", "conduction_bottom_at": "Γ", "least_direct_gap_eV": 1.24, "numerical_error_eV": 0.26, "quasiparticle_weight_at_valence_top": 0.76, "quasiparticle_weight_at_conduction_bottom": 0.79, "gap_between_the_same_states_in_HSE06_eV": 0.89, "gap_between_the_same_states_with_bare_exchange_eV": 6.4, "band_gap_with_spin_orbit_eV": 1.22, "least_direct_gap_with_spin_orbit_eV": 1.22}, "ground_state": {"method": "r²SCAN+rVV10", "program": "dft", "energy_above_hull_meV_per_atom": 23, "band_gap_eV": 0.22, "band_gap_with_spin_orbit_eV": 0.2, "magnetic_order": "none"}, "notes_on_the_results": {"notes": ["On 64 k-points, with the screening and the empty bands cut off at 100 eV, G₀W₀'s gap is an unconverged 0.90 eV between the final edge states. Extrapolating the mesh, from 32 and 64 points, changes that by +0.06 eV. The DFT code's own correction for the incomplete basis, taken from two further runs on that finer mesh, one without it and one with it and with the program's own choice of bands and screening cutoff, changes it by +0.28 eV. The numerical error is about ±0.26 eV, mostly from the basis. The basis's share of that error isn't measured for this crystal, but is taken as 40% of the correction, and at least 0.25 eV.", "The compact d levels of Ag converge very slowly with the basis in GW, so where they form a band edge, the gap rests on the DFT code's correction for that basis, and may be off by a few tenths of an eV.", "With the coupling, r²SCAN's least direct gap is 0.24 eV. Its bands are taken not to be inverted, since the states on the gap's two sides don't exchange their weights on the elements.", "As is usual, this G₀W₀ takes only the self-energy's diagonal, and linearises the quasiparticle equation. The weights Z are from the runs without the basis correction.", "The DFT code gives the quasiparticle levels and their correction for the basis, and our own scripts extrapolate them in k-points and interpolate them onto a denser mesh of k-points."]}, "run_times": {"this_property": ["G₀W₀@HSE06 quasiparticle energies with their ground state (8 atoms, 32 k-points, 501 bands, 100 eV screening cutoff): 2.1 min on 4 vCPUs (AMD EPYC).", "G₀W₀@HSE06 quasiparticle energies with their ground state (8 atoms, 4×4×4 k-mesh, 501 bands, 100 eV screening cutoff): 52 s on 16 vCPUs (AMD EPYC).", "r²SCAN+rVV10 single point with band energies (8 atoms, 147 k-points, bands at 10 k-points): 11 s on 4 vCPUs (AMD EPYC).", "G₀W₀@HSE06 quasiparticle energies without the basis correction, with their ground state (8 atoms, 4×4×4 k-mesh, 501 bands, 100 eV screening cutoff): 4.9 min on 4 vCPUs (Intel Xeon).", "G₀W₀@HSE06 quasiparticle energies with the basis correction, with their ground state (8 atoms, 4×4×4 k-mesh, 304 bands, 100 eV screening cutoff): 3.3 min on 4 vCPUs (Intel Xeon).", "r²SCAN single point, 2 runs (8 atoms): 11 s (75 k-points) and 14 s (200 k-points) on 4 vCPUs (AMD EPYC).", "r²SCAN single point with band energies, 3 runs (8 atoms, 147 k-points): from 12 s (bands at 3 k-points) to 31 s (bands at 70 k-points) on 4 vCPUs (AMD EPYC), summing to 57 s.", "r²SCAN+SOC single point with band energies (8 atoms, 75 k-points, with a search for the band edges over many further k-points): 14 s on 16 vCPUs (AMD EPYC).", "r²SCAN single point with band energies, 2 runs (8 atoms): 8 s (147 k-points, bands at 1 k-point) and 8 s (75 k-points, bands at 7 k-points) on 4 vCPUs (AMD EPYC).", "r²SCAN+SOC single point with band energies (8 atoms, 75 k-points, bands at 7 k-points): 18 s on 4 vCPUs (AMD EPYC).", "r²SCAN+rVV10 single point with band energies (8 atoms, 147 k-points, bands at 1 k-point): 8 s on 4 vCPUs (AMD EPYC).", "Together these used 68 vCPU-minutes."]}}